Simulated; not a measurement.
{"formula": "LiIn(SeO4)2", "space_group": "C2/m", "property": "refractive index and optical absorption", "method": {"name": "r²SCAN by independent particles, moved to HSE06's gap, without excitons, local fields, phonons or spin–orbit coupling", "program": "dft", "known_error": "In our tests on 54 crystals with direct gaps over 1.2 eV, it missed the refractive index measured below the gap by 3% on average, while Abbe numbers were about a quarter too high, and absorption near the edge was often only half the measured."}, "notes": ["The remaining notes are on the crystal's structure and ground state.", "The gap in r²SCAN is typically 20 to 30% too narrow, by our tests."], "structure": {"cell": {"a": 8.307, "b": 5.544, "c": 6.729, "beta": 92.14}, "sites": [["Li", "2a", 0, 0, 0], ["In", "2c", 0, 0, 0.5], ["Se", "4i", 0.3498, 0, 0.2501], ["O", "4i", 0.2367, 0, 0.052], ["O", "4i", 0.253, 0, 0.4606], ["O", "8j", 0.0305, 0.2584, 0.7428]], "relaxed_in": "r²SCAN", "starting_structure": "a calculated one, made by putting other elements into a structure from the Materials Project or the Crystallography Open Database and relaxing it with the learned potential PET-OMat"}, "values": {"refractive_index_at_long_wavelengths": 1.76, "electronic_permittivity": 3.1, "refractive_index_at_589_nm": 1.78, "refractive_index_at_589_nm_by_polarisation": {"at 26° from a": 1.77, "along b": 1.77, "at 28° from c": 1.81}, "birefringence_at_long_wavelengths": 0.044, "birefringence_at_589_nm": 0.045, "abbe_number": 45, "onset_of_direct_absorption_at_1_per_μm_eV": 5.32, "onset_above_band_gap_eV": 0.9, "onset_of_direct_absorption_at_10_per_μm_eV": 5.93, "direct_absorption_at_589_nm_per_μm": 0, "efficiency_of_an_ideal_solar_cell_0.5_μm_thick_by_direct_absorption_percent": 0.0}, "ground_state": {"method": "r²SCAN", "program": "dft", "energy_above_hull_meV_per_atom": 5, "magnetic_order": "none"}, "notes_on_the_results": {"notes": ["Every transition is moved up by 1.22 eV, which makes the least direct gap 4.47 eV, as in HSE06. The band gap in HSE06 is 4.42 eV, and without phonons nothing is absorbed between the two.", "The transition across r²SCAN's least direct gap, at Γ, is weak: its Kane energy 2|p|²/m is 0.22 eV, as a mean over polarisations. The first transition at that point whose mean Kane energy is 1 eV or more lies 1.04 eV higher.", "Direct absorption that is under 1 per μm, but can still matter in a thick piece, begins at the least direct gap of 4.47 eV.", "Some polarisation reaches 1 per μm at 4.58 eV, and at 5.55 eV all of them do, a spread of 0.97 eV. The first polarisation lies along b and the last at 43° from a, 90° apart.", "Up to 11 eV, the mean ε₂, smoothed by 0.1 eV, has peaks of 2.3 at 7.3 eV, 2.9 at 8.3 eV and 4.2 at 10.3 eV.", "The onsets share the error of HSE06's gap. In our tests on crystals other than halides to which it gave 4 to 6 eV, HSE06 missed 14 measured band gaps by 0.4 eV on average, nearly always too narrow, and 28 edges of absorption by as much, either way."]}, "run_times": {"this_property": ["HSE06 single point with band energies (12 atoms, 36 k-points, bands at 4 k-points): 14 s on 16 vCPUs (Intel Xeon).", "r²SCAN single point with independent-particle optics (12 atoms, 120 k-points, 60-point k-mesh for the optics, 83 bands, k·p interpolation between the k-points): 51 s on 4 vCPUs (Intel Xeon).", "r²SCAN single point with independent-particle optics (12 atoms, 120 k-points, 1 k-point for the optics, 19 empty bands): 17 s on 4 vCPUs (Intel Xeon).", "Together these used 8.3 vCPU-minutes."]}}